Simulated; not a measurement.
{"material": "amorphous Zr₀.₇Al₀.₃O₁.₈₅ on GaN", "family": "amorphous insulators on GaN and silicon carbide", "design": {"channel": "GaN", "host": "Zr", "guest": "Al", "share": 0.3, "nitrogen": 0}, "what": "one cell of amorphous Zr₀.₇Al₀.₃O₁.₈₅", "formula": "Al12Zr28O74", "method": "Quenched from the melt with the learned potential PET-MAD, which also gave the vibrations, and relaxed with its cell in r²SCAN (our DFT code). The gap with vibrations is from one snapshot, so its difference from the gap at rest is noisy. A gap is at Γ. It passes over one filled level for every 20 anions, and up to as many empty ones that are spread over fewer than ten atoms. The optical permittivity is from r²SCAN in VASP.", "check_against_measurements": {"summary": "Barriers for holes were compared with 18 photoemission values from three groups, mostly of simple oxides on GaN. A change of insulator within one group's values was 0.63 eV off, against 1.03 eV for predicting no change, but among the metal oxides alone it was hardly better than predicting no change. Barriers for electrons failed the same check (1.6 eV off, no better than no change), and oxynitrides, the interface's own dipole and the other properties are unchecked.", "properties": {"barrier for holes": {"bar": "missed, with an error in a change of 0.63 eV, where 0.5 was allowed and predicting no change gives 1.03", "least_change_taken_as_resolved": "0.65 eV"}}, "failed": {"barrier for electrons": "an error in a change of 1.63 eV, against a bar of 0.50 and 1.60 for predicting no change"}}, "caveats": ["The hybrid's gaps of these glasses can miss those of real films by about 2 eV either way. Silica's is 9.9 eV against a measured 8.9 (Afanas'ev and Stesmans, 2000), and MgO's barriers on GaN are 2.3 eV for holes and 0.1 for electrons, against a measured 1.2 and 2.8 (Supardan and colleagues, 2019)."], "caution": "Some of these results are doubtful; see the notes after them.", "quench_ps": 14.4, "partly_crystallised": false, "density_g_cm3": 4.824, "optical_permittivity_zz": 4.182, "gap_ev": {"r2scan": 4.334, "hse06": 5.446, "dielectric_dependent_pbe0": 6.107, "dielectric_dependent_pbe0_with_vibrations": 5.989}, "cations": {"Al": {"anions_around": 4.583, "median_bond_angstrom": 1.802}, "Zr": {"anions_around": 6.75, "median_bond_angstrom": 2.141}}, "largest_force_left_ev_angstrom": 0.041, "structure_from_learned_potential": {"lattice_angstrom": [[11.195, 0.0, 0.0], [0.0, 11.195, 0.0], [0.0, 0.0, 11.195]], "sites_fractional": [["O", 0.58, 0.0483, 0.3125], ["O", 0.712, 0.1354, 0.5115], ["O", 0.6473, 0.6371, 0.0735], ["Zr", 0.8375, 0.0013, 0.5292], ["Al", 0.7405, 0.2854, 0.1009], ["O", 0.6012, 0.2643, 0.6956], ["O", 0.2455, 0.8141, 0.8594], ["Zr", 0.9211, 0.0362, 0.1933], ["Zr", 0.434, 0.5504, 0.8095], ["O", 0.0771, 0.4865, 0.741], ["Al", 0.0514, 0.4927, 0.3465], ["O", 0.0605, 0.1065, 0.0485], ["O", 0.1837, 0.728, 0.6526], ["Al", 0.3013, 0.5303, 0.2701], ["Zr", 0.4023, 0.8034, 0.3716], ["Al", 0.7889, 0.4104, 0.3456], ["Zr", 0.1099, 0.6523, 0.8142], ["O", 0.8502, 0.4366, 0.6624], ["Zr", 0.5252, 0.4776, 0.5165], ["O", 0.7208, 0.2868, 0.257], ["O", 0.9483, 0.8871, 0.6255], ["O", 0.2493, 0.2826, 0.0046], ["Zr", 0.1297, 0.2561, 0.1495], ["Zr", 0.4059, 0.2253, 0.6788], ["O", 0.6994, 0.54, 0.3379], ["O", 0.6154, 0.3031, 0.0048], ["O", 0.2516, 0.1749, 0.5156], ["Al", 0.6191, 0.4803, 0.0181], ["O", 0.0278, 0.0979, 0.4761], ["Zr", 0.9211, 0.1697, 0.8887], ["O", 0.6479, 0.5769, 0.618], ["O", 0.0396, 0.2656, 0.8037], ["O", 0.0324, 0.5446, 0.4939], ["O", 0.9548, 0.6829, 0.1309], ["O", 0.0078, 0.8111, 0.878], ["Zr", 0.9403, 0.512, 0.068], ["Zr", 0.3123, 0.2879, 0.3811], ["O", 0.2441, 0.1439, 0.2602], ["O", 0.7034, 0.8817, 0.5347], ["O", 0.8949, 0.1331, 0.664], ["O", 0.1892, 0.9693, 0.5992], ["O", 0.8759, 0.3239, 0.4473], ["O", 0.0969, 0.5456, 0.9687], ["Zr", 0.078, 0.7753, 0.2408], ["O", 0.7603, 0.8188, 0.9749], ["O", 0.0666, 0.0311, 0.8112], ["O", 0.4623, 0.1333, 0.0647], ["O", 0.2447, 0.2701, 0.7346], ["O", 0.9495, 0.6623, 0.6893], ["O", 0.7107, 0.7522, 0.7536], ["Zr", 0.3118, 0.8738, 0.6917], ["Zr", 0.1564, 0.3845, 0.8787], ["O", 0.394, 0.6543, 0.2475], ["O", 0.8439, 0.0022, 0.8618], ["Zr", 0.7713, 0.2726, 0.6281], ["O", 0.3874, 0.0375, 0.7487], ["O", 0.9837, 0.1943, 0.2569], ["O", 0.1524, 0.5892, 0.2729], ["O", 0.122, 0.3457, 0.3449], ["Al", 0.4369, 0.0754, 0.9076], ["Zr", 0.5838, 0.6213, 0.2398], ["O", 0.9743, 0.7593, 0.3851], ["Al", 0.0015, 0.4443, 0.613], ["O", 0.6671, 0.3671, 0.4766], ["O", 0.5328, 0.8941, 0.9676], ["O", 0.5005, 0.6537, 0.4607], ["O", 0.4395, 0.6749, 0.9673], ["O", 0.9675, 0.8983, 0.0805], ["O", 0.3599, 0.4639, 0.4053], ["O", 0.6392, 0.5446, 0.8638], ["O", 0.0582, 0.3063, 0.5662], ["O", 0.5979, 0.7989, 0.3047], ["Zr", 0.61, 0.7334, 0.9147], ["Zr", 0.6046, 0.215, 0.3861], ["Zr", 0.4143, 0.0585, 0.2214], ["Zr", 0.1093, 0.1595, 0.6537], ["O", 0.3047, 0.9988, 0.9809], ["O", 0.0725, 0.9588, 0.2756], ["Al", 0.6155, 0.2402, 0.8538], ["Zr", 0.1874, 0.0044, 0.416], ["O", 0.3645, 0.9894, 0.3884], ["Al", 0.9051, 0.7641, 0.0009], ["O", 0.9236, 0.4666, 0.2582], ["Al", 0.0079, 0.2468, 0.415], ["O", 0.4305, 0.845, 0.5565], ["O", 0.8758, 0.6161, 0.9201], ["O", 0.7393, 0.9686, 0.1586], ["Al", 0.684, 0.9292, 0.3016], ["Zr", 0.1268, 0.9479, 0.9748], ["O", 0.8165, 0.1538, 0.0518], ["Zr", 0.7891, 0.5872, 0.7528], ["O", 0.4565, 0.2419, 0.2708], ["O", 0.4784, 0.7274, 0.7506], ["O", 0.8308, 0.9806, 0.3511], ["O", 0.462, 0.2692, 0.4973], ["O", 0.7788, 0.262, 0.8309], ["O", 0.7778, 0.4332, 0.0602], ["O", 0.6023, 0.0838, 0.8758], ["Zr", 0.3602, 0.8189, 0.0244], ["O", 0.0193, 0.3437, 0.0308], ["O", 0.4351, 0.4369, 0.6657], ["O", 0.1885, 0.8115, 0.0898], ["Zr", 0.0356, 0.7302, 0.547], ["Zr", 0.4246, 0.3197, 0.0727], ["Al", 0.9523, 0.9232, 0.7769], ["O", 0.5335, 0.4557, 0.1609], ["O", 0.2642, 0.5422, 0.8285], ["O", 0.4571, 0.4478, 0.9522], ["Zr", 0.7054, 0.9888, 0.9852], ["O", 0.446, 0.2343, 0.8584], ["O", 0.4052, 0.8822, 0.1909], ["O", 0.2159, 0.8094, 0.3869], ["O", 0.287, 0.3882, 0.196], ["Zr", 0.5917, 0.7541, 0.6005]]}, "structure_after_r2scan": {"lattice_angstrom": [[11.115, -0.079, -0.008], [-0.079, 11.405, -0.04], [-0.008, -0.04, 11.031]], "sites_fractional": [["O", 0.5768, 0.0491, 0.3031], ["O", 0.716, 0.1362, 0.5043], ["O", 0.6524, 0.6343, 0.0759], ["Zr", 0.8354, 0.0001, 0.5313], ["Al", 0.7454, 0.2865, 0.0951], ["O", 0.5979, 0.2561, 0.6924], ["O", 0.2613, 0.8423, 0.8686], ["Zr", 0.923, 0.0344, 0.1925], ["Zr", 0.4285, 0.5506, 0.8077], ["O", 0.0537, 0.4772, 0.753], ["Al", 0.051, 0.4911, 0.349], ["O", 0.0602, 0.1074, 0.0507], ["O", 0.1799, 0.7339, 0.6671], ["Al", 0.302, 0.5296, 0.2675], ["Zr", 0.4016, 0.8062, 0.3723], ["Al", 0.7849, 0.4111, 0.3486], ["Zr", 0.0942, 0.6397, 0.8154], ["O", 0.8423, 0.4335, 0.6599], ["Zr", 0.5314, 0.4803, 0.509], ["O", 0.7205, 0.2896, 0.2535], ["O", 0.9514, 0.8851, 0.6204], ["O", 0.2494, 0.2783, 0.0042], ["Zr", 0.1271, 0.2572, 0.1501], ["Zr", 0.4047, 0.2311, 0.676], ["O", 0.6868, 0.5345, 0.3472], ["O", 0.6174, 0.3101, 0.0003], ["O", 0.2556, 0.1764, 0.5208], ["Al", 0.6231, 0.4801, 0.018], ["O", 0.03, 0.1022, 0.4757], ["Zr", 0.9175, 0.1601, 0.8807], ["O", 0.6528, 0.5799, 0.6111], ["O", 0.0453, 0.2567, 0.812], ["O", 0.0397, 0.5428, 0.4989], ["O", 0.9574, 0.6869, 0.1299], ["O", 0.0145, 0.8089, 0.8757], ["Zr", 0.9453, 0.5159, 0.071], ["Zr", 0.3128, 0.2896, 0.3802], ["O", 0.2383, 0.1445, 0.2636], ["O", 0.6999, 0.8877, 0.5473], ["O", 0.8976, 0.1338, 0.6656], ["O", 0.1878, 0.9711, 0.5994], ["O", 0.8807, 0.3319, 0.4486], ["O", 0.1075, 0.5467, 0.9761], ["Zr", 0.0813, 0.7721, 0.2447], ["O", 0.7622, 0.8146, 0.9758], ["O", 0.0684, 0.0278, 0.8125], ["O", 0.4741, 0.1414, 0.0655], ["O", 0.2464, 0.2824, 0.7348], ["O", 0.9463, 0.6602, 0.6826], ["O", 0.7126, 0.7474, 0.7547], ["Zr", 0.3095, 0.88, 0.693], ["Zr", 0.1597, 0.3834, 0.8802], ["O", 0.3921, 0.6556, 0.2445], ["O", 0.8417, 0.9933, 0.8514], ["Zr", 0.7691, 0.2694, 0.6264], ["O", 0.3765, 0.0446, 0.7559], ["O", 0.9785, 0.1932, 0.258], ["O", 0.1521, 0.586, 0.2723], ["O", 0.1199, 0.3463, 0.3447], ["Al", 0.4322, 0.0835, 0.9115], ["Zr", 0.5819, 0.6231, 0.2417], ["O", 0.9702, 0.7504, 0.384], ["Al", 0.9953, 0.4393, 0.6105], ["O", 0.6679, 0.362, 0.4759], ["O", 0.5368, 0.8864, 0.9699], ["O", 0.4981, 0.6569, 0.4598], ["O", 0.4381, 0.6718, 0.9699], ["O", 0.9683, 0.9026, 0.0732], ["O", 0.3635, 0.4637, 0.4023], ["O", 0.6402, 0.5435, 0.8638], ["O", 0.0595, 0.3055, 0.5703], ["O", 0.6011, 0.7997, 0.3055], ["Zr", 0.6116, 0.7283, 0.9158], ["Zr", 0.6025, 0.2119, 0.3794], ["Zr", 0.4018, 0.0572, 0.2082], ["Zr", 0.111, 0.161, 0.6558], ["O", 0.3112, 0.0081, 0.0148], ["O", 0.071, 0.9537, 0.2782], ["Al", 0.6146, 0.2365, 0.8529], ["Zr", 0.1867, 0.0076, 0.4172], ["O", 0.3618, 0.9895, 0.3844], ["Al", 0.9091, 0.766, 0.9989], ["O", 0.9188, 0.4734, 0.2621], ["Al", 0.0066, 0.2472, 0.4152], ["O", 0.4325, 0.8487, 0.5589], ["O", 0.8896, 0.6176, 0.9155], ["O", 0.7426, 0.9708, 0.1533], ["Al", 0.6802, 0.9327, 0.2941], ["Zr", 0.1317, 0.9514, 0.9794], ["O", 0.8148, 0.154, 0.0449], ["Zr", 0.7875, 0.5847, 0.7478], ["O", 0.4514, 0.2387, 0.2677], ["O", 0.4803, 0.722, 0.751], ["O", 0.8283, 0.9759, 0.3516], ["O", 0.4623, 0.2706, 0.4937], ["O", 0.7777, 0.2569, 0.8262], ["O", 0.7831, 0.4337, 0.0565], ["O", 0.5981, 0.0823, 0.8759], ["Zr", 0.3625, 0.8149, 0.0278], ["O", 0.0232, 0.3508, 0.0377], ["O", 0.4449, 0.4376, 0.6634], ["O", 0.1886, 0.8124, 0.0923], ["Zr", 0.0394, 0.7306, 0.5455], ["Zr", 0.4264, 0.3209, 0.0709], ["Al", 0.9582, 0.9167, 0.7748], ["O", 0.5322, 0.4581, 0.1598], ["O", 0.2559, 0.5404, 0.8118], ["O", 0.4488, 0.448, 0.9484], ["Zr", 0.704, 0.983, 0.9785], ["O", 0.4457, 0.2367, 0.8607], ["O", 0.41, 0.8808, 0.1947], ["O", 0.2128, 0.8066, 0.3944], ["O", 0.2863, 0.388, 0.1953], ["Zr", 0.5913, 0.754, 0.6012]]}, "notes_on_the_results": {"known_limit": "Against 12 measured cases on GaN and SiC, ten of this method's conduction edges were within about 0.8 eV, as often high as low. MgO's was about 3 eV too low, and that of an oxide of Al and Ti 1.5 eV too high. So a change in the barrier for electrons between insulators was no better than predicting none. "}, "run_times": ["r²SCAN and HSE06 on the channel's crystal in our DFT code (4 atoms): 11 s on 16 vCPUs (Intel Xeon).", "melt, quench and vibrations of the glass with PET-MAD, 6 runs (114 atoms): 1,701 to 1,749 s each on 4 vCPUs (AMD EPYC).", "r²SCAN relaxation of the glass in our DFT code, 6 runs (114 atoms): 88 to 669 s each on 16 vCPUs (AMD EPYC).", "levels of the glass in our DFT code, once with HSE06 and twice with dielectric-dependent PBE0, 6 runs (114 atoms): 209 to 320 s each on 16 vCPUs (AMD EPYC).", "melt and quench of the insulator on the channel with PET-MAD, 10 runs (291 atoms): 603 to 2,010 s each on 16 vCPUs (AMD EPYC, Intel Xeon).", "r²SCAN relaxation of the stack in our DFT code, 10 runs (381 atoms): 273 to 712 s each on 16 vCPUs (AMD EPYC)."]}